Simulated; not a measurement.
{"formula": "SrIrIn2Ga2", "space_group": "Pmma", "property": "optical response and colour of a metal", "method": {"name": "r²SCAN", "program": "dft", "known_error": "In our tests on 21 metals, its reflectance near 633 nm missed the measured one by 4 percentage points in the median, but by 19 to 28 in copper, TiN and AuAl₂, and in an earlier test by 38 in VN."}, "notes": ["The spectrum is that of independent particles, without local fields or spin–orbit coupling. The free electrons' damping isn't calculated, but taken as 0.1 eV. The transitions between bands are smeared by 0.1 eV, and their lifetimes, which would smooth peaks and dips, are left out.", "A reflectance is a flat surface's at normal incidence, and the colour is that of its mirror reflection in daylight. They and ε are means over polarisations. The film is free-standing and has that mean ε, and the sunlight is AM1.5G. The sphere is far smaller than the wavelength, and a value for a range is a mean over photon energy.", "The lowest plasmon is taken as the first energy at which ε₁ rises through zero with an ε₂ under 2, or under 5 if that zero is sharp. The strongest peak of energy loss can lie far higher. Over 8 eV ε₁ often grazes zero, so the plasmon can be many eV wide, and another zero could have counted. Its energy hasn't been tested against measurement."], "structure": {"cell": {"a": 8.357, "b": 4.229, "c": 7.359}, "sites": [["Sr", "2e", 0.25, 0, 0.3843], ["Ir", "2e", 0.25, 0, 0.8411], ["In", "4j", 0.0599, 0.5, 0.703], ["Ga", "2a", 0, 0, 0], ["Ga", "2f", 0.25, 0.5, 0.0594]], "relaxed_in": "r²SCAN", "starting_structure": "a calculated one from the Open Quantum Materials Database"}, "values": {"unscreened_plasma_energy_of_free_electrons_eV": 3.45, "least_unscreened_plasma_energy_over_polarisations_eV": 3.01, "polarisation_of_plasmon_and_onset": "along b", "lowest_plasmon_eV": 13.17, "interband_onset_eV": null, "reflectance_percent": {"450 nm": 59, "550 nm": 60, "633 nm": 56, "650 nm": 56}, "permittivity_at_633_nm": {"ε1": 10, "ε2": 31}, "interband_ε2": {"0.5 eV": 30, "0.75 eV": 13, "1 eV": 17, "1.25 eV": 17, "1.5 eV": 20, "2 eV": 31, "3 eV": 14, "5 eV": 7.6}, "colour_CIELAB": {"L*": 81, "a*": -2, "b*": 0, "C*": 2}, "sunlight_absorbed_by_an_opaque_piece_percent": 46, "daylight_through_a_10_nm_film_percent": 14, "width_of_hyperbolic_range_eV": 0.0, "absorption_of_a_small_sphere_in_water_um2_per_um3": {"400 to 700 nm": 12, "700 to 1350 nm": 3.9}, "mean_interband_ε2_from_800_to_2500_nm": 18}, "ground_state": {"method": "r²SCAN", "program": "dft", "energy_above_hull_meV_per_atom": 8, "magnetic_order": "none"}, "notes_on_the_results": {"notes": ["The free electrons' plasma energy is 3.45 eV (3.1 along a, 4.2 along b and 3.0 along c). The plasmon is given for light polarised along b, where the crystal conducts best. That polarisation's ε₁ first rises through zero at 0.77 eV, but with an ε₂ of 18 that is too damped to count as a plasmon. The lowest zero that is sharp, or has little loss, is the plasmon at 13.17 eV.", "Up to 8 eV, the mean ε₂ of the transitions between bands has local peaks of 31 at 0.4 eV and 31 at 2.0 eV. For light polarised along b, the ε₂ of the transitions between bands is already over 1 at 0.3 eV, the lowest energy that is looked at, so no onset is given. A clear window, in which it stays under 1 just above the plasmon, is looked for only where the plasmon lies under 5 eV.", "At 633 nm, by axis, ε is 9.7 + 38i along a, 12 + 22i along b and 9.8 + 33i along c. Depending on the polarisation, it reflects 61% along a, 51% along b and 58% along c, a contrast of 10 points.", "The absorption of a small sphere of it in water has no strong, clear peak between 0.5 and 5 eV, but rises to 67 μm² per μm³ by 5 eV. The sphere's plasmon needs ε₁ near −3.5 and a small ε₂.", "From 3.54 eV to 4.16 eV, ε₁ is negative for one polarisation and positive for another, and that is the widest of several such stretches. But to count as hyperbolic it has to be larger in size than ε₂ in both, and no such range is 0.05 eV wide. Within that stretch it comes nearest at 3.88 eV, where ε is −2.9 + 9.6i along a, 0.68 + 12i along b and −3.4 + 9.9i along c."]}, "run_times": {"this_property": ["r²SCAN single point with independent-particle optics (12 atoms, 240 k-points, 120-point k-mesh for the optics, 174 bands, k·p interpolation between the k-points): 2.4 min on 4 vCPUs (AMD EPYC)."]}}